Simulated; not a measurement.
{"formula": "Rb2ScPaSe4", "space_group": "P2/m", "property": "electric field gradients and quadrupole couplings", "method": {"name": "r²SCAN+rVV10", "program": "dft", "known_error": "In our tests on 74 crystals, none a known magnet or with a U, 83 quadrupole couplings lay typically 10% from the measured ones, but small ones can be far off, and in four salts with nearly degenerate d orbitals Fe's Mössbauer splittings were mostly 1.6 to 3 times too large."}, "notes": ["The gradients are for atoms at rest. Vzz is the tensor's principal value of largest size. A coupling is the size of eQVzz/h, for the isotope's tabulated quadrupole moment Q (Stone, IAEA, INDC(NDS)-0833, 2021). A site's number counts its element's sites in the structure's order.", "Spin–orbit coupling is left out, which can move the gradients at and beside Pa. In our tests it moved some heavy elements' by next to nothing, and Bi's in Bi₂Se₃ by over half.", "The gradients are those of the magnetic state, whose order, uneven filling of the orbitals or slight distortion can give a site a gradient or an asymmetry that the structure's symmetry forbids. Where it makes a site's atoms differ, the largest is given. An NQR line leaves out the hyperfine field of that order, which would split it.", "The remaining notes are on the crystal's structure and ground state.", "Few compounds of Pa have been made, so a missing competing phase is likelier than usual.", "A partly filled 5f shell has several states in r²SCAN, and a calculation can end in one that is up to 0.1 eV per atom above the lowest, with another gap and another ranking of the magnetic orders.", "r²SCAN puts the filled 5f levels of protactinium too high and the empty ones too low, which can close a gap.", "r²SCAN+rVV10 can give a metal moments that are too large, or that the real one lacks, and can choose the wrong order."], "caution": "The crystal's structure or ground state is in some doubt; see the notes after the results.", "values": {"sites": {"Rb1": {"Vzz_1e21_V_per_m2": -6.81, "asymmetry": 0.17, "isotope": "87Rb", "quadrupole_coupling_size_MHz": 22.0, "highest_NQR_line_MHz": 11.0}, "Rb2": {"Vzz_1e21_V_per_m2": -5.98, "asymmetry": 0.19, "isotope": "87Rb", "quadrupole_coupling_size_MHz": 19.3, "highest_NQR_line_MHz": 9.72}, "Sc": {"Vzz_1e21_V_per_m2": -0.37, "asymmetry": 0.38, "Vzz_axis": "towards a neighbouring Se", "isotope": "45Sc", "quadrupole_coupling_size_MHz": 1.96, "highest_NQR_line_MHz": 0.415}, "Pa": {"Vzz_1e21_V_per_m2": null}, "Se1": {"Vzz_1e21_V_per_m2": -4.74, "asymmetry": 0.04}, "Se2": {"Vzz_1e21_V_per_m2": 5.2, "asymmetry": 0.13}}}, "structure": {"cell": {"a": 7.13, "b": 4.068, "c": 8.305, "beta": 106.1}, "sites": [["Rb", "1a", 0, 0, 0], ["Rb", "1e", 0.5, 0.5, 0], ["Sc", "1f", 0, 0.5, 0.5], ["Pa", "1g", 0.5, 0, 0.5], ["Se", "2m", 0.2201, 0, 0.6923], ["Se", "2n", 0.2528, 0.5, 0.2981]], "relaxed_in": "r²SCAN+rVV10", "starting_structure": "a calculated one from the Alexandria database"}, "ground_state": {"method": "r²SCAN+rVV10", "program": "dft", "energy_above_hull_meV_per_atom": 32, "magnetic_order": "antiferromagnetic"}, "notes_on_the_results": {"notes": ["In 10²¹ V/m², Vzz comes out as +13.9 (asymmetry 0.34) at Pa. That isn't given as a value, since the f shell may be partly filled, and this calculation can't be relied on for which of its orbitals are filled.", "At Rb1, Rb2, Se1 and Se2, a coarser mesh of k-points may change the gradient by up to a quarter, or by 0.04 × 10²¹ V/m² where it is small.", "The remaining notes are on the crystal's structure and ground state.", "The ground state's moments on protactinium are the spins alone, without the orbital moments that spin–orbit coupling brings. The real moments on protactinium, and their order, may be quite different, or they may vanish.", "Spin–orbit coupling takes the ground state's density of states at the Fermi level from 0.38 to 0.46 per eV per atom."]}, "run_times": {"this_property": ["r²SCAN+rVV10 single point with electric field gradients, 2 runs (16 atoms, spin-polarised): 3.6 min (192 k-points) and 5.4 min (420 k-points) on 16 vCPUs (Intel Xeon)."]}}